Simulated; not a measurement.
{"formula": "Sc2RuAu", "space_group": "P4/mmm", "property": "surface energy and work function", "of": {"face": "(1 0 0)", "termination": "half a plane of RuAu, with 2 Sc at 1.63 Å beneath it as cut"}, "method": {"name": "r²SCAN on a slab", "program": "dft", "known_error": "In our r²SCAN tests, work functions were 0.2 eV too low on average and up to 0.7 (37 faces of 16 crystals), and five elements' mean surface energies within 21% of measurement; compounds' are untested."}, "notes": ["The surface stress is rough: in our test on one face of a metal, it went from 0.8 to 1.9 N/m with the mesh and the thickness.", "The cut leaves half of one plane on each side, and a face that ends in a whole plane can have very different values.", "The slab is bare and stoichiometric. A learned potential (PET-OMat) chose its cut and starting positions, from which r²SCAN relaxed it. A reconstruction may have been missed, and no other thickness was tried.", "The values leave out spin–orbit coupling."], "structure": {"cell": {"a": 3.27, "c": 6.651}, "sites": [["Sc", "2g", 0, 0, 0.2302], ["Ru", "1c", 0.5, 0.5, 0], ["Au", "1d", 0.5, 0.5, 0.5]], "relaxed_in": "r²SCAN", "starting_structure": "a calculated one from the Alexandria database", "slab": {"atoms": 40, "thickness_A": 16.3, "surface_cell": {"a": 6.54, "b": 7.41, "gamma": 63.8}}}, "values": {"surface_energy_J_per_m2": 1.81, "work_function_eV": 3.87, "tensile_surface_stress_averaged_over_directions_N_per_m": 0.7, "outer_atoms_move_out_from_slab_middle_A": {"Ru": -0.42, "Au": -0.1}}, "ground_state": {"method": "r²SCAN", "program": "dft", "energy_above_hull_meV_per_atom": 0, "magnetic_order": "none"}, "notes_on_the_results": {"notes": ["The cut breaks 18.4 Sc–Au (2.93 Å), 18.4 Sc–Ru (2.77 Å), 9.2 Au–Au (3.27 Å), 9.2 Sc–Sc (3.27 Å) and 4.6 Ru–Au (3.33 Å) bonds per nm², for the two new faces together.", "Another cut of this face gives 1.97 J/m², as the mean of its two sides.", "Another cut of this face gives 2.04 J/m²."]}, "run_times": {"this_property": ["The learned potential PET-OMat, first guess at the structure, which DFT may not use (4 atoms): 10 s on 4 vCPUs (Intel Xeon).", "The learned potential PET-OMat, screening and relaxations of candidate slabs, 3 runs (at most 112 atoms): from 23 s (1 face) to 1.9 min (14 faces) on 16 vCPUs, summing to 2.8 min.", "r²SCAN relaxation in a fixed cell (8 atoms, 144 k-points, cell with vacuum, 4 steps): 20 s on 4 vCPUs (AMD EPYC).", "r²SCAN relaxation in a fixed cell, 5 runs (cell with vacuum): from 83 s (20 atoms, 72 k-points, 5 steps) to 2.9 min (40 atoms, 36 k-points, 5 steps) on 16 vCPUs (Intel Xeon), summing to 9.9 min.", "r²SCAN single point, 5 runs: from 29 s (4 atoms, 2,890 k-points) to 79 s (8 atoms, 1,700 k-points) on 4 vCPUs (Intel Xeon), summing to 4.6 min.", "r²SCAN single point, 7 runs: from 18 s (8 atoms, 1,620 k-points) to 2.4 min (40 atoms, 81 k-points, cell with vacuum) on 16 vCPUs, summing to 8.8 min.", "Together these used 6.1 vCPU-hours.", "These runs were for 6 cuts of its faces together."]}}